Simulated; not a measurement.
{"defect": "interstitial O", "stack": "monoclinic ZrO₂(010) between TiN(001) electrodes", "series": ["Interstitial O, in a stack of monoclinic ZrO₂(010) between TiN(001) electrodes, by its depth", "Interstitial O inside the electrode, for monoclinic ZrO₂ between electrodes, by the electrode"], "model": "The clean cell has 288 atoms and an area of 108 Å², with sides of 10.7 and 10.8 Å. It repeats the electrode and the oxide with no vacuum, so it's a shorted capacitor with two interfaces, whose outer planes of metal are 21.6 Å apart. The electrode is 5 atomic planes of rock-salt TiN(001). It's strained by +3.3% and −2.3% in the plane, to fit the oxide, which has r²SCAN's lattice. The oxide has its exact formula, with no further oxygen for the electrode. From interface 1 to 2, its planes of 8 cations have 12, 12, 16, 16, 16, 16, 13 and 11 O atoms before, between and after them. The electrode has drawn O outwards, so that the oxide's outer layers are rebuilt and have O vacancies of their own. The learned potential PET-MAD annealed its faces from 2200 K, with springs that kept the electrode whole and the layers from mixing. r²SCAN took the lowest of 3 such stacks, tried 14 local disturbances on it (none of the last round lowered it by over 0.06 eV), and relaxed its atoms and period. It is one model, and a real interface has many structures. This stack's scavenging energies on an inner site of N are for the electrode's middle plane. ", "method": "Plane-wave PAW DFT, with waves that fade out about a cutoff of 510 eV and end at 561, a shifted 2×2×1 k-mesh and 0.2 eV of Gaussian smearing, extrapolated to none. The meta-GGA r²SCAN relaxed all the atoms. The screened hybrid HSE06, the meta-GGA LAK and the GGA PBEsol are single points on its structures. Each functional's last run had a search for lower electronic states, and a free spin unless a note says otherwise. A hybrid gives the oxide the widest gap of these, and is the least suited to the metal. The learned potential PET-MAD tried it in 14 voids of this region, and relaxed 30 more starts around the best. r²SCAN relaxed 5 of the resulting forms. Before r²SCAN's lowest form was chosen, another learned potential relaxed 64 distortions of the best so far, and r²SCAN relaxed 3 of the new forms that it gave. The lattice is the clean stack's. Every formation energy includes r²SCAN's step to a 4×4×1 mesh, which is +0.02 eV. The oxide's band edges are its bulk's in the same functional, lined up by the potential at its inner atoms. The cell is neutral, so any charge on the defect comes from the electrodes, whose Fermi level sets it. Every value is for this cell's 9.2 × 10¹³ defects per cm², with no correction to a lone defect. Inside the oxide that density favours smaller charges, lowers a positive defect's levels and raises a negative one's. No value has vibrations or temperature.", "known_errors": "Against 10 measured barriers for electrons, in stacks with stoichiometric interfaces, HSE06 was 1.34 eV off on average (42% of their size), mostly too low. That failed our check, as it did no better between like cases than predicting no change. Against 8 measured barriers for electrons, in stacks with oxidised interfaces, HSE06 was 0.80 eV off on average (25% of their size), mostly too low. That failed our check, as it did no better between like cases than predicting no change. A defect's shift of the barrier had the measured sign in 9 of 9 cases in HSE06, as a median over sites, though 7 of those medians were under 0.1 eV. No formation energy or size of a shift was checked. Where this model's barriers differ from a real gate's, a defect inside the oxide can take another charge there, and its energy differs by about its charge times that. In r²SCAN, doubling the cell's area (at one k-point) lowered the formation energies of charged defects inside the oxide by 0.07 to 0.21 eV in HfO₂ (four cases, averaging 3.5% of their mean size) and by 0.4 to 0.5 eV in SiO₂ (three, 23%). It moved two in amorphous Al₂O₃ by −0.1 and +0.7 eV, the second of which had rebuilt the small cell's glass, and two at an interface by up to 0.06 eV. A harder search, from other random starts, agreed within 0.02 eV in 22 of 23 sampled cases, and lowered one O vacancy in a glass by 1.4 eV (23%). Both used only PET-MAD. Further starts from another learned potential lowered 5 of 50 cases by over 0.1 eV, by a median of 0.4 eV (19%) and up to 4.8, and the method says whether this case had those. No search annealed, so a lower form can still be missed, above all in a glass.", "notes": ["It's only metastable here: a relaxation in which the atom left this region gave a lower formation energy, of about −3.27 eV in r²SCAN.", "In PBEsol the oxide's inner atoms hold a little charge at the Fermi level, in the tails of the electrode's states or in states of their own."], "conventions": "A formation energy exchanges atoms with O₂ molecules. Edges and peaks count from the Fermi level, and the near atoms' places from the defect, with z rising through the oxide from interface 1 to 2. The barrier runs from the Fermi level to the oxide's conduction edge. The bands' shift fades towards a far electrode because the two are shorted. The barrier's shift follows that of the bands back to the nearer interface, and a positive one raises the electrode's effective work function.", "formation_energy_eV": {"HSE06": 1.6, "LAK": 1.64, "r²SCAN": 1.49, "PBEsol": 1.34}, "electron_barrier_of_the_clean_interface_eV": {"HSE06": 0.57, "LAK": 0.39, "r²SCAN": 0.38, "PBEsol": 0.32}, "shift_of_that_barrier_eV": {"HSE06": 0.04, "LAK": 0.02, "r²SCAN": 0.02, "PBEsol": 0.02}, "agreement_of_the_functionals": {"formation_energy": "the same sign in all, with a spread of 0.30 eV, or 20% of its mean size", "shift_of_the_barrier": "within 0.02 eV of zero in some, with a spread of 0.02 eV"}, "relaxed_structure": {"r²SCAN": {"bonds_angstrom": {"O289": {"Ti64": 2.16, "Ti70": 2.2, "Ti92": 2.2, "Ti63": 2.22, "Ti71": 2.24, "Ti44": 2.39}}, "new_bonds_between_host_atoms_angstrom": {"Ti39–N59": 2.19, "N40–N59": 1.36, "Ti43–N59": 1.98}, "broken_bonds_angstrom": {"N40–Ti43": 2.89, "N40–Ti70": 3.02, "N59–Ti63": 3.33, "N59–Ti64": 4.53, "N59–Ti71": 3.6, "N59–Ti92": 4.49}, "largest_move_of_a_host_atom_angstrom": {"within 5 Å": 2.66, "beyond": 0.37}, "near_atoms_angstrom": {"O289": [0.0, 0.0, 0.0], "Ti64": [-2.12, 0.42, -0.06], "Ti70": [2.15, -0.46, 0.13], "Ti92": [-0.01, -0.01, 2.2], "Ti63": [0.34, 2.19, -0.05], "Ti71": [-0.29, -2.22, -0.09], "Ti44": [0.06, -0.03, -2.39], "N59": [2.04, -0.07, -1.79], "N60": [-2.36, -1.7, -0.06], "N80": [-2.05, 0.4, 2.04], "N58": [2.4, 1.72, -0.01], "N79": [0.33, 2.1, 2.06], "N89": [-0.3, -2.13, 2.06], "N32": [-2.0, 0.39, -2.19], "N88": [2.08, -0.43, 2.14], "N31": [0.32, 2.13, -2.17], "N52": [-1.74, 2.52, -0.05]}}}, "other_minima_without_the_electronic_search": {"r²SCAN": [{"eV_higher": 0.19, "bonded_to": "four Ti"}, {"eV_higher": 0.22, "bonded_to": "four Ti"}, {"eV_higher": 0.26, "bonded_to": "four Ti"}, {"eV_higher": 0.3, "bonded_to": "four Ti"}, {"eV_higher": 0.35, "bonded_to": "four Ti"}]}, "electrons": {"HSE06": {"oxide_edges_nearest_the_defect_in_the_clean_stack_eV": {"valence": -4.64, "conduction": 0.57}, "bader_charges": {"O289": -1.47, "Ti64": 1.89, "Ti70": 1.88, "Ti92": 1.79, "Ti63": 1.89, "Ti71": 1.89, "Ti44": 1.78}, "their_changes_from_the_clean_stack": {"Ti64": 0.0, "Ti70": 0.0, "Ti92": -0.01, "Ti63": 0.0, "Ti71": 0.01, "Ti44": -0.03}, "spin_on_the_near_atoms_muB": 0.31, "shift_of_the_oxide's_bands_eV_by_distance_from_that_interface": {"5 Å": 0.03, "8 Å": 0.03, "11 Å": 0.04, "14 Å": 0.04, "17 Å": 0.03}}, "LAK": {"oxide_edges_nearest_the_defect_in_the_clean_stack_eV": {"valence": -3.9, "conduction": 0.39}, "bader_charges": {"O289": -1.46, "Ti64": 1.9, "Ti70": 1.9, "Ti92": 1.82, "Ti63": 1.9, "Ti71": 1.9, "Ti44": 1.81}, "their_changes_from_the_clean_stack": {"Ti64": 0.0, "Ti70": 0.0, "Ti92": -0.01, "Ti63": 0.0, "Ti71": 0.0, "Ti44": -0.02}, "spin_on_the_near_atoms_muB": 0.06, "shift_of_the_oxide's_bands_eV_by_distance_from_that_interface": {"5 Å": 0.02, "8 Å": 0.03, "11 Å": 0.03, "14 Å": 0.04, "17 Å": 0.03}}, "r²SCAN": {"oxide_edges_nearest_the_defect_in_the_clean_stack_eV": {"valence": -3.78, "conduction": 0.38}, "bader_charges": {"O289": -1.44, "Ti64": 1.84, "Ti70": 1.83, "Ti92": 1.76, "Ti63": 1.84, "Ti71": 1.84, "Ti44": 1.76}, "their_changes_from_the_clean_stack": {"Ti64": 0.0, "Ti70": 0.0, "Ti92": -0.01, "Ti63": 0.0, "Ti71": 0.01, "Ti44": -0.01}, "spin_on_the_near_atoms_muB": 0.06, "shift_of_the_oxide's_bands_eV_by_distance_from_that_interface": {"5 Å": 0.02, "8 Å": 0.03, "11 Å": 0.03, "14 Å": 0.04, "17 Å": 0.03}}, "PBEsol": {"oxide_edges_nearest_the_defect_in_the_clean_stack_eV": {"valence": -3.27, "conduction": 0.32}, "bader_charges": {"O289": -1.38, "Ti64": 1.74, "Ti70": 1.74, "Ti92": 1.66, "Ti63": 1.74, "Ti71": 1.75, "Ti44": 1.67}, "their_changes_from_the_clean_stack": {"Ti64": 0.01, "Ti70": 0.0, "Ti92": -0.01, "Ti63": 0.0, "Ti71": 0.01, "Ti44": 0.0}, "spin_on_the_near_atoms_muB": 0.0, "shift_of_the_oxide's_bands_eV_by_distance_from_that_interface": {"5 Å": 0.02, "8 Å": 0.02, "11 Å": 0.03, "14 Å": 0.04, "17 Å": 0.03}}}, "run_times": ["survey of an interstitial's places with the learned potential PET-MAD (289 atoms): 95 s on 16 vCPUs (AMD EPYC).", "search of the defect's forms with the learned potential PET-MAD (289 atoms): 275 s on 16 vCPUs (AMD EPYC).", "relaxation with r²SCAN (288 atoms): 156 s on 16 vCPUs (AMD EPYC).", "single point with r²SCAN, 5 runs (288 to 289 atoms): 542 to 1,052 s each on 32 vCPUs (AMD EPYC).", "relaxation with r²SCAN, 10 runs (288 to 289 atoms): 339 to 1,661 s each on 32 vCPUs (AMD EPYC, Intel Xeon).", "relaxations with a learned potential, and not DFT (289 atoms): 10 s on one shared H100.", "single point with HSE06 (288 atoms): 288 s on one H200.", "single point with HSE06 (289 atoms): 316 s on one H100.", "single point with LAK, 2 runs (288 to 289 atoms): 827 to 1,252 s each on 32 vCPUs (AMD EPYC).", "single point with PBEsol, 2 runs (288 to 289 atoms): 513 to 1,260 s each on 32 vCPUs (AMD EPYC)."]}